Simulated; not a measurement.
{"formula": "MgZn6Mn12O24", "space_group": "P1", "property": "relaxed structure and formation energy", "method": {"name": "r²SCAN+U (U = 1.7 eV on Mn)", "program": "dft", "known_error": "On oxides and halides with a U in our tests, it missed measured formation enthalpies by 0.03 eV per atom and volumes by 1% on average. Its competing phases and elements may have used any of our builds. Put on one zero, their energies agreed within 0.13 meV per atom in nine of ten, but about one magnetic run in fifty ended in another state."}, "notes": ["The hull is built from a list of measured and predicted phases of these elements, in the same method. Most of those were relaxed by a learned potential and then loosely by DFT, which in a few left the potential's cell as it was.", "The energies of the metals with a U, and of O₂, F₂ and Cl₂, each have a shift that is fitted to measured formation enthalpies.", "A label such as Zn1 counts that element's sites, in the structure's order.", "The formation energy is relative to hcp Mg, hcp Zn, Mn's fitted energy and O₂'s fitted energy.", "In our tests on oxides, the gap in r²SCAN with a U missed measured ones by 0.5 eV on average, and was about as often too wide as too narrow.", "r²SCAN+U can choose the wrong magnetic order, or give one to a crystal that really has none."], "caution": "Some of these results are doubtful; see the notes after them.", "values": {"formation_energy_eV_per_atom": -1.936, "energy_above_hull_meV_per_atom": 77, "band_gap_eV": 0.83, "gap_is_direct": false, "least_direct_gap_eV": 1.05, "density_g_per_cm3": 5.2, "volume_Å3_per_atom": 10.85, "magnetic_order": "ferrimagnetic", "kind_of_order_is_decided_in_this_method": true, "net_moment_μB_per_formula_unit": 0.0, "dimensions_of_bonding": 3, "is_polar": true, "nearest_neighbours_Å": {"Zn–O": 1.85, "Mn–O": 1.89, "Mg–O": 2.03}, "neighbours": {"Mg": "6 O at 2.03 to 2.25 Å [MgO₆ octahedron, uneven bonds, angles 86 to 95°]", "Zn1, Zn2 and Zn6": "4 O at 1.85 to 2.13 Å [ZnO₄, with angles of 87 to 127°]", "Zn3 and Zn5": "6 O at 1.95 to 2.32 Å [ZnO₆ octahedron, uneven bonds, angles 77 to 103°]", "Zn4": "4 O (2 at 1.97, 1 at 1.98 and 1 at 1.99 Å) [ZnO₄ tetrahedron, angles 103 to 117°]", "Mn1 and Mn2": "6 O (5 at 1.90 to 2.14 and 1 at 2.38 to 2.53 Å) [MnO₆ octahedron, uneven bonds, angles 80 to 105°]", "Mn3, Mn6, Mn10 and Mn11": "6 O at 1.89 to 2.41 Å [MnO₆ octahedron, uneven bonds, angles 81 to 104°]", "Mn4 and Mn8": "4 O at 1.93 to 2.12 Å [MnO₄, with angles of 88 to 135°]", "Mn5": "6 O (5 at 1.89 to 2.16 and 1 at 2.60 Å) [MnO₆ octahedron, uneven bonds, angles 82 to 98°]", "Mn7 and Mn12": "6 O (4 at 1.89 to 1.97 and 2 at 2.21 to 2.35 Å) [MnO₆ octahedron, uneven bonds, angles 82 to 98°]", "Mn9": "6 O (4 at 1.89 to 2.01 and 2 at 2.28 to 2.51 Å) [MnO₆ octahedron, uneven bonds, angles 84 to 97°]", "O1 and O22": "3 Mn (1 at 1.89 and 2 at 2.11 to 2.18 Å) and 1 Zn at 1.99 to 2.02 Å", "O2": "2 Zn at 1.96 and 2.10 Å, 2 Mn at 1.97 and 2.60 Å and 1 Mg at 2.08 Å", "O3, O4, O10 and O15": "3 Mn (2 at 1.90 to 1.99 and 1 at 2.23 to 2.35 Å) and 1 Zn at 1.93 to 1.99 Å", "O5": "2 Mn at 2.00 and 2.04 Å, 2 Zn at 2.07 and 2.32 Å and 1 Mg at 2.15 Å", "O6": "3 Mn (1 at 1.92, 1 at 1.93 and 1 at 1.94 Å) and 1 Zn at 1.97 Å", "O7": "4 Mn at 1.94 to 2.24 Å", "O8": "3 Mn (1 at 1.92, 1 at 2.38 and 1 at 2.53 Å), 1 Mg at 2.03 Å and 1 Zn at 2.13 Å", "O9 and O18": "2 Mn (1 at 1.89 to 1.92 and 1 at 2.17 to 2.21 Å) and 2 Zn at 1.95 to 2.05 Å", "O11 and O14": "3 Mn (2 at 1.90 to 1.96 and 1 at 2.26 to 2.28 Å) and 1 Zn at 1.97 to 2.02 Å", "O12, O23 and O24": "3 Mn at 1.90 to 2.08 Å and 1 Zn at 2.09 to 2.20 Å", "O13": "3 Mn (1 at 1.89, 1 at 2.02 and 1 at 2.16 Å) and 1 Zn at 2.06 Å", "O16": "4 Mn (2 at 1.96 to 2.05 and 2 at 2.31 to 2.41 Å) and 1 Mg at 2.06 Å", "O17 and O19": "2 Zn at 1.85 to 2.18 Å and 2 Mn at 1.94 to 1.98 Å", "O20": "3 Mn (1 at 1.95, 1 at 2.01 and 1 at 2.12 Å), 1 Mg at 2.25 Å and 1 Zn at 2.26 Å", "O21": "3 Mn (1 at 1.94, 1 at 2.09 and 1 at 2.51 Å), 1 Mg at 2.08 Å and 1 Zn at 2.14 Å"}, "shortest_distances_of_other_pairs_Å": {"Mg–Zn": 2.43, "Mg–Mn": 2.52, "Mn–Mn": 2.84, "Zn–Mn": 2.88, "Zn–Zn": 3.07}, "lowest_mixture_of_other_formulas": [{"formula": "ZnMn2O4", "space_group": "I4_1/amd", "share_of_atoms": 0.488, "formation_energy_eV_per_atom": -1.969, "structure_is_from": "the Materials Project"}, {"formula": "Mn3O4", "space_group": "I4_1/amd", "share_of_atoms": 0.326, "formation_energy_eV_per_atom": -2.061}, {"formula": "ZnO", "space_group": "P6_3mc", "share_of_atoms": 0.14, "formation_energy_eV_per_atom": -1.71, "structure_is_from": "the Materials Project"}, {"formula": "MgO", "space_group": "Fm-3m", "share_of_atoms": 0.046, "formation_energy_eV_per_atom": -3.047, "structure_is_from": "the Materials Project"}], "energy_above_that_mixture_meV_per_atom": 77}, "structure": {"cell": {"a": 5.888, "b": 6.079, "c": 14.736, "alpha": 93.85, "beta": 92.09, "gamma": 117.29}, "sites": [["Mg", "1a", -0.0051, -0.0023, -0.0008], ["Zn", "1a", 0.4099, 0.2057, 0.9363], ["Zn", "1a", 0.6331, 0.8279, 0.2908], ["Zn", "1a", 0.6539, 0.8221, 0.662], ["Zn", "1a", 0.9609, 0.4881, 0.3796], ["Zn", "1a", 0.9812, 0.4954, 0], ["Zn", "1a", 0.9963, 0.4862, 0.6172], ["Mn", "1a", 0.1082, 0.8154, 0.1759], ["Mn", "1a", 0.1235, 0.3268, 0.174], ["Mn", "1a", 0.3061, 0.1647, 0.3343], ["Mn", "1a", 0.3288, 0.1698, 0.707], ["Mn", "1a", 0.3544, 0.6893, 0.8314], ["Mn", "1a", 0.4777, 0.9784, 0.498], ["Mn", "1a", 0.479, 0.4833, 0.4991], ["Mn", "1a", 0.5471, 0.8036, 0.051], ["Mn", "1a", 0.625, 0.3207, 0.1631], ["Mn", "1a", 0.8525, 0.6768, 0.825], ["Mn", "1a", 0.856, 0.178, 0.8254], ["Mn", "1a", 0.9766, 0.9775, 0.4987], ["O", "1a", 0.0515, 0.5108, 0.754], ["O", "1a", 0.1361, 0.302, 0.9226], ["O", "1a", 0.1524, 0.8462, 0.4199], ["O", "1a", 0.1695, 0.3235, 0.4142], ["O", "1a", 0.166, 0.8276, 0.9119], ["O", "1a", 0.2315, 0.6185, 0.1073], ["O", "1a", 0.3078, 0.1319, 0.569], ["O", "1a", 0.3334, 0.1639, 0.0763], ["O", "1a", 0.3391, 0.6506, 0.5729], ["O", "1a", 0.4315, 0.9938, 0.2483], ["O", "1a", 0.4531, 0.4702, 0.2376], ["O", "1a", 0.5254, 0.5391, 0.7599], ["O", "1a", 0.537, 0.0095, 0.7556], ["O", "1a", 0.6072, 0.311, 0.4162], ["O", "1a", 0.6538, 0.8384, 0.4225], ["O", "1a", 0.6531, 0.8416, 0.92], ["O", "1a", 0.7323, 0.3819, 0.8948], ["O", "1a", 0.7954, 0.6457, 0.5746], ["O", "1a", 0.8072, 0.1228, 0.5739], ["O", "1a", 0.817, 0.1787, 0.0896], ["O", "1a", 0.8355, 0.7027, 0.0796], ["O", "1a", 0.9199, 0.4853, 0.2447], ["O", "1a", 0.9757, 0.9729, 0.7605], ["O", "1a", 0.9983, 0.0265, 0.2445]], "relaxed_in": "r²SCAN+U (U = 1.7 eV on Mn)", "before_relaxation": {"source": "a calculated one from the Materials Project", "space_group": "P1", "cell": {"a": 5.992, "b": 6.186, "c": 14.995, "alpha": 93.65, "beta": 92.13, "gamma": 117.55}, "sites": [["Mg", "1a", 0, 0, 0], ["Zn", "1a", 0.403, 0.2046, 0.9265], ["Zn", "1a", 0.632, 0.8245, 0.2913], ["Zn", "1a", 0.6547, 0.8265, 0.6619], ["Zn", "1a", 0.9615, 0.4854, 0.3781], ["Zn", "1a", 0.9668, 0.4842, 0.004], ["Zn", "1a", 0.996, 0.4872, 0.6173], ["Mn", "1a", 0.1098, 0.8153, 0.1746], ["Mn", "1a", 0.1217, 0.3235, 0.1737], ["Mn", "1a", 0.3058, 0.1601, 0.3351], ["Mn", "1a", 0.3314, 0.1739, 0.7059], ["Mn", "1a", 0.3577, 0.6949, 0.8313], ["Mn", "1a", 0.4768, 0.9779, 0.4979], ["Mn", "1a", 0.4798, 0.4839, 0.4995], ["Mn", "1a", 0.5449, 0.7976, 0.0477], ["Mn", "1a", 0.619, 0.315, 0.1646], ["Mn", "1a", 0.8554, 0.682, 0.8249], ["Mn", "1a", 0.8596, 0.1837, 0.8253], ["Mn", "1a", 0.9753, 0.9763, 0.4985], ["O", "1a", 0.0484, 0.5131, 0.7544], ["O", "1a", 0.138, 0.3075, 0.923], ["O", "1a", 0.1522, 0.8448, 0.4197], ["O", "1a", 0.1677, 0.3186, 0.4149], ["O", "1a", 0.1719, 0.8344, 0.9101], ["O", "1a", 0.2325, 0.6173, 0.1066], ["O", "1a", 0.3072, 0.1333, 0.5688], ["O", "1a", 0.3242, 0.1597, 0.0794], ["O", "1a", 0.3393, 0.6518, 0.573], ["O", "1a", 0.4332, 0.9924, 0.249], ["O", "1a", 0.4513, 0.4655, 0.2393], ["O", "1a", 0.5237, 0.5406, 0.7603], ["O", "1a", 0.5387, 0.014, 0.7557], ["O", "1a", 0.6082, 0.3088, 0.4175], ["O", "1a", 0.6501, 0.832, 0.4232], ["O", "1a", 0.6623, 0.8459, 0.9183], ["O", "1a", 0.7359, 0.386, 0.8954], ["O", "1a", 0.7953, 0.6476, 0.5754], ["O", "1a", 0.806, 0.1235, 0.5736], ["O", "1a", 0.811, 0.1747, 0.0897], ["O", "1a", 0.8363, 0.7041, 0.0788], ["O", "1a", 0.9223, 0.4854, 0.2439], ["O", "1a", 0.979, 0.9794, 0.7599], ["O", "1a", 0.9989, 0.0238, 0.2449]]}}, "notes_on_the_results": {"notes": ["DFT reaches this structure both by itself and after a learned potential has taken the relaxation's first steps. No distortion of lower symmetry was looked for, except any that an order of spins or orbitals brings, so the crystal may be unstable against one.", "Through its 6 O, Mg shares faces with 1 Zn and 1 Mn, edges with 2 Zn and 4 Mn, and corners with 6 Mn. Through its 4 to 6 O, each Zn shares a face with 0 to 1 Mg, edges with 0 to 2 Mg and 0 to 6 Mn, and corners with 0 to 3 Zn (Zn–O–Zn 108 to 138°) and 3 to 12 Mn. Through its 4 to 6 O, each Mn shares a face with 0 to 1 Mg, edges with 0 to 1 Mg, 0 to 2 Zn and 0 to 6 Mn, and corners with 0 to 3 Mg, 3 to 6 Zn and 0 to 9 Mn (Mn–O–Mn 105 to 137°).", "No other structure of this formula was found to lie lower.", "Occupations of the d shells' natural orbitals, out of 1 for each spin, with U = 1.7 eV on Mn: Mn1, majority 1.00, 0.99 × 2, 0.98, 0.48 and minority 0.25, 0.15, 0.08 × 2, 0.06; Mn2, majority 1.00, 0.99 × 2, 0.98, 0.48 and minority 0.24, 0.16, 0.08, 0.07, 0.05; Mn3, majority 1.00 × 2, 0.99, 0.98, 0.46 and minority 0.25, 0.15, 0.09, 0.07, 0.06; Mn4, majority 1.00, 0.99, 0.98 × 3 and minority 0.08, 0.07 × 2, 0.04, 0.03. Other sites are left out.", "The electrons with a U may settle in several states, and this is the lowest that a search found in this cell.", "The band gap is indirect, from the zone-boundary point k = (0, 0, 0.5) to the zone-boundary point k = (0.5, 0, 0). Both edges of the gap belong to the spin of the positive moments. The least direct gap within one spin lies at a point near k = (0.33, −0.11, 0.11). Here k is in the reciprocal axes of the conventional cell."]}, "run_times": {"relaxation_and_ground_state": ["The learned potential PET-OMat, first guess at the structure, which DFT may not use (43 atoms): 18 s on 4 vCPUs (Intel Xeon).", "r²SCAN+U single point, 69 runs (spin-polarised): from 12 s (43 atoms, 12 k-points, light settings) to 3.8 min (43 atoms, 96 k-points) on 16 vCPUs, summing to 94 min.", "r²SCAN+U search for the lowest filling of the orbitals, 3 runs (43 atoms, 9 k-points, spin-polarised, light settings): 28 s to 1.8 min each on 16 vCPUs, summing to 3.4 min.", "r²SCAN+U relaxation, 4 runs (spin-polarised): from 2.1 min (43 atoms, 24 k-points, 7 steps) to 12 min (86 atoms, 25 k-points, 8 steps) on 16 vCPUs (Intel Xeon), summing to 20 min.", "r²SCAN+U single point with band energies, 2 runs (43 atoms, 96 k-points, spin-polarised): 4.5 min (bands at 74 k-points) and 5.1 min (bands at 185 k-points) on 16 vCPUs (Intel Xeon).", "Together these used 34 vCPU-hours."]}}